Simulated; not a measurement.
{"formula": "K2HgTeSe", "space_group": "P2_1/m", "property": "refractive index and optical absorption", "method": {"name": "r²SCAN+rVV10 by independent particles, moved to HSE06's gap, without excitons, local fields, phonons or spin–orbit coupling", "program": "dft", "known_error": "In our tests on 54 crystals with direct gaps over 1.2 eV, it missed the refractive index measured below the gap by 3% on average, while Abbe numbers were about a quarter too high, and absorption near the edge was often only half the measured."}, "notes": ["If p, d or f levels of Hg and Te form a band edge, spin–orbit coupling mixes them, which can shrink the spread between polarisations.", "The onsets share the error of HSE06's gap. In our tests on 150 semiconductors to which it gave 1 to 4 eV, HSE06 missed the measured gap by 0.3 eV on average, and was up to about 1 eV too narrow in ionic ones.", "The remaining notes are on the crystal's structure and ground state.", "Without spin–orbit coupling, a narrow gap in r²SCAN+rVV10 of a compound of Sb, Te, Hg or Tl can be too wide as well as too narrow."], "caution": "Some of these results are doubtful; see the notes after them.", "structure": {"cell": {"a": 7.61, "b": 4.69, "c": 9.847, "beta": 98.06}, "sites": [["K", "2e", 0.1518, 0.25, 0.3553], ["K", "2e", 0.2329, 0.25, 0.9232], ["Hg", "2e", 0.5169, 0.25, 0.6807], ["Te", "2e", 0.6938, 0.25, 0.3788], ["Se", "2e", 0.7943, 0.25, 0.8588]], "relaxed_in": "r²SCAN+rVV10", "starting_structure": "a calculated one from the Alexandria database"}, "values": {"refractive_index_at_long_wavelengths": 2.39, "electronic_permittivity": 5.71, "refractive_index_at_589_nm": 2.71, "refractive_index_at_589_nm_by_polarisation": {"at 29° from c": 2.36, "along b": 2.8, "at 37° from a": 3.0}, "birefringence_at_long_wavelengths": 0.458, "birefringence_at_589_nm": 0.648, "abbe_number": null, "onset_of_direct_absorption_at_1_per_μm_eV": 1.7, "onset_above_band_gap_eV": 0.12, "onset_of_direct_absorption_at_10_per_μm_eV": 2.28, "direct_absorption_at_589_nm_per_μm": 7.1, "efficiency_of_an_ideal_solar_cell_0.5_μm_thick_by_direct_absorption_percent": 26.4}, "ground_state": {"method": "r²SCAN+rVV10", "program": "dft", "energy_above_hull_meV_per_atom": 21, "magnetic_order": "none"}, "notes_on_the_results": {"notes": ["Every transition is moved up by 0.48 eV, which makes the least direct gap 1.67 eV, as in HSE06. The band gap in HSE06 is 1.58 eV, and without phonons nothing is absorbed between the two.", "The transition across r²SCAN+rVV10's least direct gap, at Γ, is allowed: its Kane energy 2|p|²/m is 2.29 eV, as a mean over polarisations.", "Some polarisation reaches 1 per μm at 1.67 eV, and at 2.21 eV all of them do, a spread of 0.53 eV. The first polarisation lies along b and the last at 30° from c, 90° apart.", "Up to 9 eV, the mean ε₂, smoothed by 0.1 eV, has peaks of 5.9 at 3.5 eV and 6.7 at 5.1 eV.", "Light of 589 nm lies above the direct gap, so the index there is the real part of a complex one, which we haven't tested and which can change fast with the wavelength. The mean index doesn't rise from 656 nm to 486, where it is 2.70 and 2.66, so it has no Abbe number.", "Sunlight (AM1.5G) offers 26.3 mA/cm² above the band gap of 1.58 eV, of which a film 500 nm thick on a mirror, with no reflection at its front, absorbs 22.5 by direct transitions. With only the radiative loss of a perfect absorber with that gap, a film's efficiency would be 26.4%.", "Spin–orbit coupling, which is left out, narrows the least direct gap by 0.10 eV, and may move the onsets by as much.", "The remaining notes are on the crystal's structure and ground state.", "The crystal's relaxation moved far from the starting structure."]}, "run_times": {"this_property": ["HSE06 single point with band energies (10 atoms, 50 k-points, bands at 4 k-points): 40 s on 16 vCPUs (Intel Xeon).", "r²SCAN+rVV10 single point with independent-particle optics (10 atoms, 48 k-points, 24-point k-mesh for the optics, 130 bands, k·p interpolation between the k-points): 1.9 min on 4 vCPUs (Intel Xeon).", "r²SCAN+rVV10 single point with independent-particle optics (10 atoms, 48 k-points, 1 k-point for the optics, 18 empty bands): 75 s on 4 vCPUs (Intel Xeon).", "Together these used 23 vCPU-minutes."]}}